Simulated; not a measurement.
{"formula": "LuHCl", "space_group": "R-3m", "property": "electric field gradients and quadrupole couplings", "method": {"name": "r²SCAN+rVV10", "program": "dft", "known_error": "In our tests on 74 crystals, 83 quadrupole couplings of various elements lay typically 10% from the measured ones, and within 25% four times in five, though small ones can be far off."}, "notes": ["The gradients are for atoms at rest. Vzz is the tensor's principal value of largest size. A coupling is the size of eQVzz/h, for the isotope's tabulated quadrupole moment Q (Stone, IAEA, INDC(NDS)-0833, 2021).", "Spin–orbit coupling is left out, which can move the gradients at and beside Lu. In our tests it moved some heavy elements' by next to nothing, and Bi's in Bi₂Se₃ by over half.", "Our tests had no ²H."], "caution": "Some of these results are doubtful; see the notes after them.", "values": {"sites": {"Lu": {"Vzz_1e21_V_per_m2": 1.18, "asymmetry": 0.0, "isotope": "175Lu", "quadrupole_coupling_size_MHz": 99.3, "highest_NQR_line_MHz": 21.3}, "H": {"Vzz_1e21_V_per_m2": 0.03}, "Cl": {"Vzz_1e21_V_per_m2": 0.18, "asymmetry": 0.0, "Vzz_axis": "along c", "isotope": "35Cl", "quadrupole_coupling_size_MHz": 0.357, "highest_NQR_line_MHz": 0.179}}}, "structure": {"cell": {"a": 3.61, "c": 26.827}, "sites": [["Lu", "6c", 0, 0, 0.1182], ["H", "6c", 0, 0, 0.1969], ["Cl", "6c", 0, 0, 0.3891]], "relaxed_in": "r²SCAN+rVV10", "starting_structure": "a calculated one from the Materials Project"}, "ground_state": {"method": "r²SCAN+rVV10", "program": "dft", "energy_above_hull_meV_per_atom": 0, "magnetic_order": "none"}, "notes_on_the_results": {"notes": ["By Löwdin's projections, Cl's p orbital along the axis of Vzz holds 1.79 electrons, and the two across it 1.78 each on average. These counts move charge from anions to cations, so they compare only between sites with like neighbours, and to about 0.03 electron. In our tests an imbalance of under 0.2 electron followed the gradient poorly.", "At Lu and H, a coarser mesh of k-points may change the gradient by up to a quarter, or by 0.04 × 10²¹ V/m² where it is small.", "At H the asymmetry comes out as 0.00, and 2H's coupling and highest NQR line as 0.0024 and 0.0018 MHz. Only Vzz is given as a value, and it shows only that the gradient is near zero, since in a metal so small a one may be mostly the k-mesh's noise."]}, "run_times": {"this_property": ["r²SCAN+rVV10 single point with electric field gradients, 2 runs (6 atoms): 11 s (2,700 k-points) and 14 s (5,184 k-points) on 16 vCPUs (AMD EPYC).", "r²SCAN+rVV10 single point (6 atoms, 1,024 k-points): 18 s on 4 vCPUs (Intel Xeon).", "Together these used 7.9 vCPU-minutes."]}}